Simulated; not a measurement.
{"formula": "Sc12MoC7", "space_group": "R-3", "property": "Bader charges", "method": {"name": "r²SCAN, with Bader's analysis of the density", "program": "our DFT code", "known_error": "In our tests on over 100 crystals, our DFT code's and VASP's mean charges of an element differed by 0.01 e in the median, and by about 0.3 e at most, in perchlorates, where our DFT code's match a calculation with all the electrons."}, "notes": ["Sites are numbered by element in the order of the structure's list, and are given only where an element's atoms differ by 0.05 e or more.", "A Bader charge is not an oxidation state: in a salt it's usually smaller, and in an alloy it also counts how the atoms share the space.", "Our own script averages the atoms' charges, and gives any maximum of the density on a bond between two like atoms of a non-metal or metalloid to those atoms.", "Electrons between the atoms, as in an electride, count as an atom's unless the density has a maximum there."], "caution": "Some of these results are doubtful; see the notes after them.", "structure": {"cell": {"a": 11.832, "c": 8.038}, "sites": [["Sc", "18f", 0.0301, 0.4428, 0.6571], ["Sc", "18f", 0.0485, 0.8809, 0.3249], ["Mo", "3a", 0, 0, 0], ["C", "3b", 0, 0, 0.5], ["C", "18f", 0.0491, 0.8714, 0.8385]], "relaxed_in": "r²SCAN", "starting_structure": "a calculated one from the Alexandria database"}, "values": {"mean_charges_e": {"Sc": null, "Mo": 1.4, "C": -2.18}, "charges_of_unlike_sites_e": {"C1": -2.29, "C2": -2.16}, "mean_basin_volumes_Å3": {"Sc": 13.4, "Mo": 13.0, "C": 17.3}, "electrons_outside_the_atoms_per_formula_unit": null}, "ground_state": {"method": "r²SCAN", "program": "our DFT code", "energy_above_hull_meV_per_atom": 38, "magnetic_order": "none"}, "notes_on_the_results": {"notes": ["The density has maxima away from the nuclei, whose 2.99 electrons per formula unit belong to no atom.", "Some are so faint that a small change of the density could remove them. Sc has +1.40 e with them and about +1.15 without, so its charge is not settled.", "The basins leave out 9% of the cell, where the density is under 0.001 electrons per bohr³ or belongs to no atom."]}, "run_times": {"this_property": ["Our DFT code, r²SCAN single point with Bader charges (20 atoms, 7×7×7 k-mesh): 20 s on 16 vCPUs (AMD EPYC)."]}}